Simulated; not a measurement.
{"formula": "Ni2P2O7", "space_group": "C2/m", "property": "surface energy and band edges", "of": {"face": "(1 1 -1)", "termination": "half a plane of O, with half a plane of O at 1.12 Å and P at 1.26 Å beneath it as cut"}, "method": {"name": "r²SCAN+U (U = 2.4 eV on Ni) on a slab, with HSE06 for the band edges that are marked so", "program": "dft", "known_error": "Magnets with a gap are untested, and on ten faces of other crystals ionisation energies were on average 0.8 eV too low in r²SCAN and 0.4 eV off in HSE06, and up to 1.7 and 1.1 too low. No slab in those tests had a U."}, "notes": ["The slab was started in the crystal's magnetic order, and no other was tried at the face.", "The band edges are the crystal's own, and leave out the face's states in the gap.", "The moments are sizes, for each element's outermost atoms, however deep those lie. Each is within a sphere whose radius is about 0.4 of its atom's shortest bond, so a change in that bond at the face changes the value by that alone.", "The cut isn't flat, but goes round some atoms.", "The cut breaks 18.7 Ni–O (2.06 to 2.21 Å) bonds per nm², for the two new faces together.", "With a U, the d or f electrons at a face may have several states, and no other was sought.", "The slab is bare and stoichiometric. A learned potential (PET-OMat) chose its cut and starting positions, from which r²SCAN+U relaxed it, with its middle held. A reconstruction may have been missed.", "The remaining notes are on the crystal's structure and ground state.", "A real form can lie above another if it is made at high pressure or temperature. DFT can also misrank two forms, as r²SCAN puts rutile above anatase, and hcp Co above bcc.", "In our tests on oxides of divalent Mn or Ni, the gap in r²SCAN with a U was mostly too narrow, by up to 1.8 eV.", "r²SCAN+U can choose the wrong magnetic order, or give one to a crystal that really has none."], "values": {"surface_energy_J_per_m2": 1.1, "ionisation_energy_eV": 9.6, "electron_affinity_eV": 5.55, "ionisation_energy_hse06_eV": 10.37, "electron_affinity_hse06_eV": 5.1, "gap_at_face_eV": 2.51, "filled_surface_states_above_valence_top_eV": 1.18, "empty_surface_states_below_conduction_bottom_eV": 0.36, "tensile_surface_stress_averaged_over_directions_N_per_m": 1.9, "outer_atoms_move_out_from_slab_middle_A": {"O": -0.27}, "moment_within_spheres_of_topmost_atoms_μB": {"Ni": 1.68}, "their_moment_within_spheres_in_the_crystal_μB": {"Ni": 1.74}}, "structure": {"cell": {"a": 6.434, "b": 8.254, "c": 4.472, "beta": 102.87}, "sites": [["Ni", "4g", 0, 0.3135, 0], ["P", "4i", 0.2206, 0, 0.4079], ["O", "2c", 0, 0, 0.5], ["O", "4i", 0.3796, 0, 0.7171], ["O", "8j", 0.2298, 0.154, 0.2234]], "relaxed_in": "r²SCAN+U (U = 2.4 eV on Ni)", "starting_structure": "a calculated one from the Materials Project", "slab": {"atoms": 110, "thickness_A": 18.1, "surface_cell": {"a": 6.97, "b": 9.39, "gamma": 102.0}}}, "ground_state": {"method": "r²SCAN+U", "program": "dft", "energy_above_hull_meV_per_atom": 10, "magnetic_order": "antiferromagnetic"}, "notes_on_the_results": {"notes": ["Another cut of this face gives 1.12 J/m².", "The remaining notes are on the crystal's structure and ground state.", "The crystal lies 10 meV per atom above another structure of this formula, a measured one (COD 1007247) in space group P2_1/c."]}, "run_times": {"this_property": ["The learned potential PET-OMat, first guess at the structure, which DFT may not use (22 atoms): 9 s on 4 vCPUs (AMD EPYC).", "The learned potential PET-OMat, screening and relaxations of candidate slabs, 4 runs: from 2.5 min (at most 96 atoms, 1 face) to 11 min (at most 200 atoms, 6 faces) on 16 vCPUs (Intel Xeon), summing to 24 min.", "r²SCAN+U relaxation in a fixed cell (66 atoms, 8 k-points, spin-polarised, cell with vacuum, 4 steps): 74 s on 16 vCPUs (Intel Xeon).", "r²SCAN+U single point (66 atoms, 10 k-points, spin-polarised, cell with vacuum): 4 s on one H100 GPU.", "r²SCAN+U single point (22 atoms, 50 k-points, spin-polarised): 28 s on 4 vCPUs (AMD EPYC 7R32).", "r²SCAN+U relaxation in a fixed cell, 7 runs (spin-polarised, cell with vacuum): from 59 s (44 atoms, 12 k-points, 5 steps) to 3.3 min (110 atoms, 8 k-points, 5 steps) on 16 vCPUs (Intel Xeon), summing to 14 min.", "r²SCAN+U single point, 12 runs (spin-polarised): from 11 s (22 atoms, 63 k-points) to 3.3 min (110 atoms, 9 k-points, cell with vacuum) on 16 vCPUs, summing to 15 min.", "r²SCAN+U single point (22 atoms, 60 k-points, spin-polarised): 33 s on 4 vCPUs (Intel Xeon Platinum 8259CL).", "r²SCAN+U single point with band energies, 4 runs (spin-polarised, cell with vacuum): from 3.7 min (66 atoms, 20 k-points, bands at 35 k-points) to 4.3 min (110 atoms, 9 k-points, bands at 17 k-points) on 16 vCPUs (Intel Xeon), summing to 16 min.", "r²SCAN+U single point with band energies, 2 runs (22 atoms, bands at 1 k-point, spin-polarised): 23 s (24 k-points) and 29 s (45 k-points) on 4 vCPUs (Intel Xeon).", "HSE06 single point with band energies (22 atoms, 24 k-points, bands at 5 k-points, spin-polarised): 40 s on 16 vCPUs (AMD EPYC).", "HSE06 single point, 4 runs (spin-polarised, cell with vacuum): from 88 s (44 atoms, 6 k-points) to 7.8 min (66 atoms, 6 k-points) on 16 vCPUs (Intel Xeon), summing to 18 min.", "Together these used 24 vCPU-hours and 4 s of an H100.", "These runs were for 4 cuts of its faces together."]}}